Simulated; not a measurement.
{"formula": "Ta2O5", "space_group": "C2/c", "property": "point defect", "of": {"defect": "Ru on Ta's site"}, "method": {"name": "DD-RSH-CAM supercell at one k-point, with the atoms relaxed from where r²SCAN left them after a search in PBEsol, and corrected for its size, with r²SCAN's changes of energy in a larger supercell of 168 atoms", "program": "VASP 6.6.1, with our DFT code for the band gap and the permittivities, and pydefect 0.10.1 for the correction", "known_error": "Only four levels of V to Ni in semiconductors were checked, which were 0.5 eV from measured ones on average and up to 1.2; those tests had no larger supercell, no relaxation in the hybrid and no 4d or 5d guest. This method failed a later check on impurities of many sorts, though it would have passed without the cases in Ge. It missed 6 of 24 measured levels, and we allowed at most a fifth. With each missed one put at a band edge, it was off by 19% of the gap on average, and a guess of mid-gap by 28%. That leaves out 82 more, which it hadn't settled or hadn't been run for. Of the 17 in hosts other than Ge it missed 3, and was off by 14%, against that guess's 25%."}, "notes": ["Charges from +3 to −3 were calculated, in a supercell of 70 atoms whose images lie 9.7 Å apart. There, at one mean-value k-point, away from Γ, VASP relaxed 77 defect structures with PBEsol, and then, with r²SCAN, the best at each charge that the defect held. A relaxation stops, often at its first step in the second functional, once it is predicted to gain under 4 meV more in the first or 8 meV in the second, and that gain is counted. One that runs out of steps may have up to 50 meV left. The size correction (after Kumagai and Oba) uses a static permittivity of 20 to 47 by axis.", "Each charge's spin was chosen at a k-point that splits degenerate levels, and in PBEsol unless another came close there, so a higher one may be the true one. Only the nearest neighbours are listed, so longer bonds may be left out.", "The remaining notes are on the crystal's structure and ground state.", "In a wide-gap oxide of Ti, V, Nb, Ta, Mo or W, the gap in r²SCAN is typically 0 to 15% below the measured edge of absorption, by our tests."], "caution": "Some of these results are doubtful; see the notes after them.", "structure": {"cell": {"a": 12.82, "b": 4.867, "c": 5.534, "beta": 103.83}, "sites": [["Ta", "8f", 0.1403, 0.2463, 0.2653], ["O", "4e", 0, 0.1032, 0.25], ["O", "8f", 0.1103, 0.4452, 0.975], ["O", "8f", 0.2049, 0.0707, 0.6276]], "relaxed_in": "r²SCAN", "starting_structure": "a calculated one from the Open Quantum Materials Database"}, "values": {"host_band_gap_eV": 5.71, "stable_charges": null, "transition_levels": [{"charges": "+2/+1", "above_valence_band_eV": null, "below_conduction_band_eV": null}, {"charges": "+1/0", "above_valence_band_eV": null, "below_conduction_band_eV": null}, {"charges": "0/-1", "above_valence_band_eV": null, "below_conduction_band_eV": null}, {"charges": "-1/-2", "above_valence_band_eV": null, "below_conduction_band_eV": null}, {"charges": "-2/-3", "above_valence_band_eV": null, "below_conduction_band_eV": null}]}, "ground_state": {"method": "r²SCAN", "program": "our DFT code", "energy_above_hull_meV_per_atom": 0, "magnetic_order": "none"}, "notes_on_the_results": {"notes": ["VASP then relaxed the perfect cell and seven of the defect's structures in DD-RSH-CAM, on the same lattice. The perfect cell's atoms moved by up to 0.07 Å, which gained 0.40 eV, and the defect's structures were given the same moves beforehand. The valence-band top is the perfect cell's highest level, moved by r²SCAN's step from its k-point to the true top. The gap of 5.71 eV is DD-RSH-CAM's by our DFT code on r²SCAN's structure, plus the 0.03 eV by which relaxing widened it at the cell's k-point. These values leave out spin–orbit coupling, which narrows the ground state's gap by 0.04 eV. DD-RSH-CAM's share of exact exchange falls from 100% at short range to 20% at long range, which is the inverse of the crystal's electronic permittivity, and is half way between at 0.3 Å. Where a band edge is made of d levels whose shell isn't full, DD-RSH-CAM's gap can be far too wide: by 1 to 3 eV in the monoxides from MnO to NiO (Liu et al., 2020, J. Phys.: Condens. Matter 32, 015502). In our tests it is 0.7 eV too wide in TiO₂, whose shell is empty, and in LiCoO₂, whose cobalt has no moment, it is 6.5 eV where HSE06 gives 4.2.", "With r²SCAN, VASP also relaxed the states that are stable or nearly so in a larger supercell, of 168 atoms whose images lie 12.8 Å apart, and corrected them likewise. That changed their energies by +0.23 eV at +3, +0.13 eV at +2, 0.00 eV at +1, 0.00 eV at 0, +0.05 eV at −1, +0.11 eV at −2 and +0.22 eV at −3. DD-RSH-CAM wasn't run in that cell, and its energies at those charges are given the same changes. A still larger cell might move a level by up to as much again, either way.", "As the Fermi level rises through the gap, the defect's charge seems to go from +2 to +1, then 0, then −1, then −2, then −3. (+2/+1) isn't settled, and came out 1.28 eV above the valence-band top and 4.43 eV below the conduction-band bottom. (+1/0) isn't settled, and came out 1.68 eV above the valence-band top and 4.02 eV below the conduction-band bottom. (0/−1) isn't settled, and came out 2.74 eV above the valence-band top and 2.97 eV below the conduction-band bottom. (−1/−2) isn't settled, and came out 3.42 eV above the valence-band top and 2.29 eV below the conduction-band bottom. (−2/−3) isn't settled, and came out 4.48 eV above the valence-band top and 1.22 eV below the conduction-band bottom.", "Counting from the valence-band top, the study from r²SCAN's energies, in HSE06's gap of 4.7 eV, has (+3/+2) at 0.83 eV; (+2/+1) at 1.05 eV; (+1/0) at 1.35 eV; (0/−1) at 2.61 eV; (−1/−2) at 3.18 eV; (−2/−3) at 3.73 eV. That puts (+3/+2) 3.86 eV, (+2/+1) 3.64 eV, (+1/0) 3.34 eV, (0/−1) 2.09 eV, (−1/−2) 1.51 eV and (−2/−3) 0.96 eV below HSE06's conduction-band bottom.", "At a charge of −3, it has 6 O at 1.99 to 2.17 Å, where Ta had 6 O at 1.82 to 2.15 Å. At a charge of −2, with one unpaired electron and 93% of the atoms' spin on one Ru, it has 6 O at 1.96 to 2.10 Å, where Ta had 6 O at 1.82 to 2.15 Å. At a charge of −1, with two unpaired electrons and 80% of the atoms' spin on one Ru, it has 6 O at 1.81 to 2.10 Å, where Ta had 6 O at 1.82 to 2.15 Å. At a charge of 0, with three unpaired electrons and 71% of the atoms' spin on one Ru, it has 6 O at 1.77 to 2.07 Å, where Ta had 6 O at 1.82 to 2.15 Å. At a charge of +1, with two unpaired electrons and 60% of the atoms' spin on one Ru, it has 6 O at 1.86 to 2.01 Å, where Ta had 6 O at 1.82 to 2.15 Å.", "The defect's own relaxation in DD-RSH-CAM gained 0.37 eV at +3, 0.63 eV at +2, 0.37 eV at +1, 0.04 eV at 0, 0.02 eV at −1, 0.09 eV at −2 and 0.14 eV at −3.", "The following capture's numbers are only for information, and aren't settled, since its level isn't. At a charge of 0 the defect can capture an electron from the conduction-band bottom, which frees 2.97 eV. The atoms then move, by 1.5 amu^½ Å in mass-weighted distance, and give 0.84 eV to phonons, so the emission peaks at 2.13 eV. Of that relaxation, 0.35 eV is the correction for the cell's size, mostly for the ions' polarisation beyond it. The motion and its forces are only those within the cell. By the forces that set off that motion, the phonons' mean energy is 92 meV, and so the Huang–Rhys factor is 9.1. That makes the band 0.66 eV wide at half its height in the cold, and 0.67 eV at 300 K. The two states' parabolas cross 1.4 eV up, which is the classical barrier to capture without light. Any error in DD-RSH-CAM's gap passes into these energies.", "Where Ru has a partly filled d or f shell, its levels are less sure, since its starting structures and spins come from semilocal functionals, and a hybrid too can misplace such a shell. At a charge of +2 the host's own atoms have taken moments in the hybrid, which the runs without spin lack. That can make it far too stable, so these levels and energies can't be trusted.", "The functionals r²SCAN and HSE06 agree that this defect can turn positive (a donor level) or negative (an acceptor level), and that it is stable at a charge of +3, +2, +1, 0, −1, −2 and −3. A level counts here however deep it is, and needn't dope the crystal. Further charges may be stable in r²SCAN. The defect has no settled list of charges in DD-RSH-CAM. Of the levels that can be compared, (+3/+2) differs most: r²SCAN and HSE06 put it 18% and 9% of the way up their gaps, and differ by 9% of the gap. Levels that aren't settled in DD-RSH-CAM are left out of this comparison, and the functionals may differ more on those. These results aren't independent: each hybrid starts from r²SCAN's structures and spins and tries no other charge, and r²SCAN takes HSE06's band edges.", "Across a series of dopants on Ta's site in this crystal, r²SCAN, HSE06 and DD-RSH-CAM mostly agree on the trend of the levels that all three give as values. Among 12 dopants, 37 pairs of those levels have the same charges and lie at least 5% of the gap apart in some functional, and all three put 31 of these pairs in the same order. That leaves out any level that one of them doesn't settle, on which they may agree less. On whether a dopant can turn positive, negative, both or neither anywhere in the gap, they agree for 11 of the 12 whose stable charges all three give."]}, "run_times": {"this_property": ["Our DFT code, r²SCAN DFPT permittivity and Born charges with their ground state (14 atoms, 60 k-points, further k-points of its own for the field's response): 9 s on 16 vCPUs (Intel Xeon).", "Our DFT code, RPA@r²SCAN dielectric matrix at one q-point with its ground state (14 atoms, 6 k-points, 699 empty bands, 150 eV screening cutoff): 12 s on 16 vCPUs (AMD EPYC).", "Our DFT code, DD-RSH-CAM single point (14 atoms, 36 k-points): 28 s on 16 vCPUs (AMD EPYC).", "Our DFT code, DD-RSH-CAM's screened stand-in single point with band energies (14 atoms, 36 k-points, bands at 7 k-points): 66 s on 16 vCPUs (AMD EPYC).", "Our DFT code, r²SCAN single point (14 atoms, 60 k-points): 4 s on 4 vCPUs (AMD EPYC).", "Our DFT code, HSE06 single point with band energies (14 atoms, 36 k-points, bands at 7 k-points): 61 s on 16 vCPUs (AMD EPYC).", "Our DFT code, r²SCAN single point with band energies (14 atoms, 120 k-points, bands at 4 k-points): 8 s on 4 vCPUs (AMD EPYC).", "Our DFT code, r²SCAN DFPT Γ-point phonons, permittivity and Born charges with their ground state (14 atoms, 60 k-points, further k-points of its own for the field's response): 23 s on 16 vCPUs (AMD EPYC).", "pydefect, finite-size charge corrections, 94 runs: 2 to 4 s each on 4 vCPUs, summing to 3.6 min.", "Its runs, timed or not, include those on the perfect crystal, and the semilocal search for the defect's structures."]}}